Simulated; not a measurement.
{"formula": "SrZrGeO5", "space_group": "C2/c", "property": "infrared spectrum", "method": {"name": "r²SCAN, from the harmonic vibrations at Γ and the Born charges", "program": "dft", "known_error": "In our tests of r²SCAN on 200 measured infrared and Raman lines of 41 crystals, half of the frequencies were within 1.6% and nine in ten within 7%, soft ones worst, but no intensity was compared with a measurement."}, "notes": ["By symmetry, the optical modes are 9Ag + 12Bg, seen in Raman spectra alone; and 11Au + 13Bu, seen in infrared spectra alone.", "Only a few kinds of bond are examined in naming a mode's motion, so it may also stretch others.", "The lines are at their harmonic, transverse frequencies. Stability away from Γ wasn't calculated. Intensities are areas, averaged over directions and for a mole of the formula as it's written. A relative one has the largest as 100, and is null where symmetry forbids the line. Brackets give the direction of the field that is absorbed. Only the main shares of the kinetic energy are given.", "The remaining notes are on the crystal's structure and ground state.", "The gap in r²SCAN is typically 20 to 30% too narrow, by our tests."], "structure": {"cell": {"a": 6.985, "b": 9.364, "c": 7.526, "beta": 113.27}, "sites": [["Sr", "4e", 0, 0.3311, 0.25], ["Zr", "4a", 0, 0, 0], ["Ge", "4e", 0, 0.6822, 0.25], ["O", "4e", 0, 0.0754, 0.25], ["O", "8f", 0.1017, 0.2104, 0.6155], ["O", "8f", 0.184, 0.4344, 0.9128]], "relaxed_in": "r²SCAN", "starting_structure": "a calculated one from the Alexandria database"}, "values": {"infrared_active_lines": 24, "strongest_line_cm-1": 512, "its_intensity_km_per_mol": 1654, "total_intensity_km_per_mol": 7731, "highest_polar_longitudinal_frequency_cm-1": 821, "lines": [{"frequency_cm-1": 51, "symmetry": "Bg", "relative_intensity": null, "raman_active": true, "kinetic_energy": "Sr 88%"}, {"frequency_cm-1": 52, "symmetry": "Bu (⊥ b)", "relative_intensity": 5, "raman_active": false, "kinetic_energy": "Sr 66%, Zr 17%"}, {"frequency_cm-1": 94, "symmetry": "Bg", "relative_intensity": null, "raman_active": true, "kinetic_energy": "O 55%, Ge 35%", "motion": "shifts GeO₄ groups"}, {"frequency_cm-1": 125, "symmetry": "Bu (⊥ b)", "relative_intensity": 2, "raman_active": false, "kinetic_energy": "Zr 35%, Sr 35%, O 21%"}, {"frequency_cm-1": 126, "symmetry": "Au (∥ b)", "relative_intensity": 0, "raman_active": false, "kinetic_energy": "Zr 50%, O 27%, Sr 17%"}, {"frequency_cm-1": 136, "symmetry": "Ag", "relative_intensity": null, "raman_active": true, "kinetic_energy": "Sr 51%, O 26%, Ge 23%"}, {"frequency_cm-1": 145, "symmetry": "Bg", "relative_intensity": null, "raman_active": true, "kinetic_energy": "Sr 76%"}, {"frequency_cm-1": 145, "symmetry": "Bu (⊥ b)", "relative_intensity": 13, "raman_active": false, "kinetic_energy": "O 70%"}, {"frequency_cm-1": 165, "symmetry": "Bu (⊥ b)", "relative_intensity": 12, "raman_active": false, "kinetic_energy": "Zr 52%, Ge 26%, O 18%"}, {"frequency_cm-1": 179, "symmetry": "Bg", "relative_intensity": null, "raman_active": true, "kinetic_energy": "O 77%, Sr 17%", "motion": "turns GeO₄ groups"}, {"frequency_cm-1": 193, "symmetry": "Bu (⊥ b)", "relative_intensity": 1, "raman_active": false, "kinetic_energy": "O 53%, Sr 24%, Ge 18%"}, {"frequency_cm-1": 195, "symmetry": "Au (∥ b)", "relative_intensity": 0, "raman_active": false, "kinetic_energy": "O 36%, Sr 35%, Zr 21%"}, {"frequency_cm-1": 205, "symmetry": "Ag", "relative_intensity": null, "raman_active": true, "kinetic_energy": "Sr 45%, Ge 29%, O 27%"}, {"frequency_cm-1": 208, "symmetry": "Bg", "relative_intensity": null, "raman_active": true, "kinetic_energy": "Ge 55%, O 39%"}, {"frequency_cm-1": 221, "symmetry": "Bu (⊥ b)", "relative_intensity": 19, "raman_active": false, "kinetic_energy": "Zr 50%, O 43%"}, {"frequency_cm-1": 238, "symmetry": "Au (∥ b)", "relative_intensity": 14, "raman_active": false, "kinetic_energy": "O 58%, Zr 39%"}, {"frequency_cm-1": 254, "symmetry": "Bu (⊥ b)", "relative_intensity": 32, "raman_active": false, "kinetic_energy": "Zr 48%, O 42%"}, {"frequency_cm-1": 255, "symmetry": "Ag", "relative_intensity": null, "raman_active": true, "kinetic_energy": "O 85%", "motion": "turns GeO₄ groups"}, {"frequency_cm-1": 259, "symmetry": "Au (∥ b)", "relative_intensity": 24, "raman_active": false, "kinetic_energy": "Zr 55%, O 31%"}, {"frequency_cm-1": 259, "symmetry": "Bg", "relative_intensity": null, "raman_active": true, "kinetic_energy": "O 71%, Ge 28%"}, {"frequency_cm-1": 270, "symmetry": "Au (∥ b)", "relative_intensity": 6, "raman_active": false, "kinetic_energy": "O 38%, Zr 37%, Sr 15%"}, {"frequency_cm-1": 277, "symmetry": "Bu (⊥ b)", "relative_intensity": 11, "raman_active": false, "kinetic_energy": "O 95%", "motion": "turns GeO₄ groups"}, {"frequency_cm-1": 309, "symmetry": "Bg", "relative_intensity": null, "raman_active": true, "kinetic_energy": "O 94%", "motion": "turns GeO₄ groups"}, {"frequency_cm-1": 323, "symmetry": "Ag", "relative_intensity": null, "raman_active": true, "kinetic_energy": "O 100%", "motion": "bends GeO₄ groups"}, {"frequency_cm-1": 347, "symmetry": "Au (∥ b)", "relative_intensity": 24, "raman_active": false, "kinetic_energy": "O 90%", "motion": "bends GeO₄ groups"}, {"frequency_cm-1": 358, "symmetry": "Bu (⊥ b)", "relative_intensity": 26, "raman_active": false, "kinetic_energy": "O 63%, Ge 27%", "motion": "bends GeO₄ groups"}, {"frequency_cm-1": 385, "symmetry": "Ag", "relative_intensity": null, "raman_active": true, "kinetic_energy": "O 93%", "motion": "bends GeO₄ groups"}, {"frequency_cm-1": 388, "symmetry": "Au (∥ b)", "relative_intensity": 12, "raman_active": false, "kinetic_energy": "O 77%, Zr 17%", "motion": "bends GeO₄ groups"}, {"frequency_cm-1": 399, "symmetry": "Au (∥ b)", "relative_intensity": 0, "raman_active": false, "kinetic_energy": "O 72%, Ge 20%", "motion": "bends GeO₄ groups"}, {"frequency_cm-1": 414, "symmetry": "Ag", "relative_intensity": null, "raman_active": true, "kinetic_energy": "O 89%", "motion": "bends GeO₄ groups"}, {"frequency_cm-1": 421, "symmetry": "Bu (⊥ b)", "relative_intensity": 23, "raman_active": false, "kinetic_energy": "O 68%, Ge 23%", "motion": "bends GeO₄ groups"}, {"frequency_cm-1": 422, "symmetry": "Bg", "relative_intensity": null, "raman_active": true, "kinetic_energy": "O 79%, Ge 19%", "motion": "bends GeO₄ groups"}, {"frequency_cm-1": 447, "symmetry": "Bg", "relative_intensity": null, "raman_active": true, "kinetic_energy": "O 89%", "motion": "bends GeO₄ groups"}, {"frequency_cm-1": 484, "symmetry": "Au (∥ b)", "relative_intensity": 9, "raman_active": false, "kinetic_energy": "O 65%, Zr 35%"}, {"frequency_cm-1": 485, "symmetry": "Ag", "relative_intensity": null, "raman_active": true, "kinetic_energy": "O 95%"}, {"frequency_cm-1": 512, "symmetry": "Bu (⊥ b)", "relative_intensity": 100, "raman_active": false, "kinetic_energy": "O 95%", "motion": "stretches Zr–O"}, {"frequency_cm-1": 673, "symmetry": "Bu (⊥ b)", "relative_intensity": 50, "raman_active": false, "kinetic_energy": "O 85%, Ge 15%", "motion": "stretches Ge–O antisymmetrically"}, {"frequency_cm-1": 689, "symmetry": "Bg", "relative_intensity": null, "raman_active": true, "kinetic_energy": "O 91%", "motion": "stretches Zr–O"}, {"frequency_cm-1": 694, "symmetry": "Au (∥ b)", "relative_intensity": 54, "raman_active": false, "kinetic_energy": "O 83%, Ge 17%", "motion": "stretches Ge–O antisymmetrically"}, {"frequency_cm-1": 702, "symmetry": "Bg", "relative_intensity": null, "raman_active": true, "kinetic_energy": "O 87%", "motion": "stretches Ge–O antisymmetrically"}, {"frequency_cm-1": 713, "symmetry": "Bu (⊥ b)", "relative_intensity": 31, "raman_active": false, "kinetic_energy": "O 86%", "motion": "stretches Ge–O antisymmetrically"}, {"frequency_cm-1": 720, "symmetry": "Ag", "relative_intensity": null, "raman_active": true, "kinetic_energy": "O 86%", "motion": "stretches Ge–O antisymmetrically"}, {"frequency_cm-1": 792, "symmetry": "Au (∥ b)", "relative_intensity": 0, "raman_active": false, "kinetic_energy": "O 98%", "motion": "stretches Ge–O symmetrically"}, {"frequency_cm-1": 816, "symmetry": "Ag", "relative_intensity": null, "raman_active": true, "kinetic_energy": "O 100%", "motion": "stretches Ge–O symmetrically"}, {"frequency_cm-1": 856, "symmetry": "Bg", "relative_intensity": null, "raman_active": true, "kinetic_energy": "O 94%", "motion": "stretches Zr–O"}]}, "ground_state": {"method": "r²SCAN", "program": "dft", "energy_above_hull_meV_per_atom": 0, "magnetic_order": "none"}, "notes_on_the_results": {"notes": ["The Born charges, as means over directions and each element's atoms, are 2.50 for Sr, 5.59 for Zr, 3.47 for Ge and −2.31 for O. A line's dipole needn't follow from the mean Born charges, since their principal values run from 4.60 to 6.75 for Zr and from −5.14 to −1.25 for O."]}, "run_times": {"this_property": ["r²SCAN DFPT Γ-point phonons, permittivity and Born charges with their ground state (16 atoms, 45 k-points, further k-points of its own for the field's response): 41 s on 16 vCPUs (AMD EPYC)."]}}